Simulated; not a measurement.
{"material": "amorphous SiO₂/largely crystalline HfO₂ with an oxide layer of 50% Ba and 50% La, at 3.6×10¹⁴ cations/cm²", "family": "thinner and thicker dipole layers between amorphous silica and largely crystalline hafnia", "design": {"dopant": "La", "codopant": "Ba", "share": 50, "cations": 4}, "added_cations_1e14_per_cm2": {"Ba": 1.81, "La": 1.81}, "method": "Learned potentials made this structure. NEP89 quenched the two films, and PET-MAD relaxed them, and then, with every mass set to 25 u, melted the middle of the stack at 5000 K, held it at 3200 K for 4.5 ps, cooled it to 1400 K in 9 ps and then to 100 K, and relaxed it. r²SCAN in our DFT code at 500 eV (PAW, Γ point, dipole correction) then relaxed it for up to 12 steps, towards 0.12 eV/Å. Atoms tagged 0 stayed where the potentials put them, and those tagged 2 moved as one body. The undoped stacks' and crystalline oxides' values were calculated beforehand in our DFT code, with the same PAW files. A threshold shift is the vacuum step of a blank, which is the same stack with a layer of HfO₂, less this stack's. The blank's layer has as many cations as this one. What HSE06 adds to the blank is taken from a blank with eight. No cell was tested for whether bonds still join the silica to the hafnia.", "check_against_measurements": {"summary": "At these doses this method failed its check, on La, Al and Y. With 4 cations their shifts from the blank were 0.165 V off (root mean square), where predicting no shift gives 0.166, and with 12 they were 0.37 V off, against 0.29. From the stack with no layer, which wasn't the check's zero, they were 0.05 and 0.20 V off. At both doses the three came out in the measured order, and differences between them were 0.04 and 0.31 V off, against 0.26 and 0.47 for predicting none. The measured values were interpolated or scaled from other doses. The other elements, and the gap, thickness and energy, are unchecked.", "properties": {}}, "limits": "There is no silicon channel, gate metal or fixed charge, and the layer was put at the interface by hand. The potentials have no explicit long-range electrostatics. PET-MAD's energies favour large dipoles more than r²SCAN's do, so it probably exaggerates differences between layers. The slab's free faces can set its gap. The melt's height is fixed by an assumed volume for each oxide, which the added thickness mostly repeats.", "zero_of_the_shifts": "The blank only adds HfO₂ to HfO₂, which should shift nothing, yet its vacuum step lies 0.21 ± 0.05 V from that of the stack with no layer, for an unknown cause. So the zero of these shifts is unsure by about that much, and those from the blank were mostly more negative than the measured ones.", "cells": 128, "threshold_shift_V": {"mean": -0.642, "standard_error": 0.069}, "added_thickness_angstrom": {"mean": 1.558, "standard_error": 0.022}, "slab_gap_r2SCAN_plus_HSE06_opening_eV": {"mean": 4.935, "standard_error": 0.072}, "energy_per_cation_from_crystalline_oxide_eV": {"mean": -1.34, "standard_error": 0.068}, "single_cells_shifts_V": [0.06, -0.88, -1.19, -0.72, 0.52, -2.11, -1.19, 0.88, -1.54, -1.52, -1.14, 0.12, -0.28, -1.51, -0.49, -0.8, 0.47, -0.97, 0.37, 0.2, -0.74, -1.72, -2.12, -0.95, -0.67, 1.01, -1.03, -1.69, -0.55, -1.92, -0.52, -1.04, -0.26, -0.89, -1.67, 0.12, -1.93, -0.05, -1.32, -1.08, -0.77, -0.77, -0.54, -0.3, 1.49, -0.58, -0.92, -0.21, -2.22, -0.39, -0.39, -1.27, -0.86, -0.1, -0.88, -1.34, -0.72, 0.49, -0.57, -1.41, -0.31, -1.27, -1.32, -0.63, -0.66, -1.54, -1.46, -0.96, -0.46, 0.21, -0.14, 0.22, 0.9, -1.16, 0.29, -1.6, -0.67, -1.9, -0.26, -1.24, 0.07, 0.02, -0.57, -1.59, -1.74, -0.67, -2.1, 0.02, 0.12, -0.06, 0.04, -0.7, -0.24, 0.22, -0.68, -0.43, -0.93, -1.44, -1.42, -1.53, -0.77, -0.74, 0.21, 0.62, 0.13, -0.35, -0.49, -1.15, -0.36, -0.11, -0.74, -0.45, -1.18, -0.3, -0.38, 0.01, -1.32, 0.09, -0.56, -0.29, -0.42, 0.03, -1.86, 0.26, -1.05, -2.23, 2.25, -0.5], "report": "Means over 128 cells, each ± its standard error. Learned potentials melted, quenched and relaxed them, and r²SCAN relaxed their middles further.\nThreshold shift from the blank: −0.64 ± 0.07 V. Single cells scatter by 0.79 V, with quartiles of −1.19, −0.66 and −0.11 V.\nThat is a dipole of −0.47 ± 0.05 D for each added cation, counted positive where the hafnia's side is positive.\nFrom the stack with no layer, the shift would be −0.43 ± 0.07 V. At this dose that zero came nearer the measurements, on the three elements that were compared.\nFormal ionic charges on the same atoms, with no electronic screening, would give −0.68 ± 0.31 V from the blank.\nIn 4 of the cells, HSE06 at fixed atoms moves the shift by −0.04 ± 0.02 V. That isn't included.\nNo measured shift was compared for Ba.\nMeasured with La alone, in other stacks: −55 mV for each 10¹⁴/cm² (Suarez-Segovia et al., IEEE Electron Device Letters), and −0.35 V from a cap of unknown dose (Sato et al., VLSI Symposium 2008).\nBa: effective coordination number 5.5, with Ba–O bonds of 2.72 Å. Of its oxygens, 56% also bind Si and 59% Hf. Its depths have a standard deviation of 1.4 Å.\nLa: effective coordination number 5.0, with La–O bonds of 2.40 Å. Of its oxygens, 48% also bind Si and 65% Hf. Its depths have a standard deviation of 1.4 Å.\nAgainst the stack with no layer, Si–O–Si bridges change by −0.4 ± 0.2 a cell, and oxygens on just one Si by +1.0 ± 0.3. Against the blank, whose HfO₂ itself opens about two bridges, they change by +1.1 ± 0.2 and −2.1 ± 0.3.\nThickness added to the stack with no layer: +1.56 ± 0.02 Å. The melt was held 1.54 Å taller, by an assumed 42.5 Å³ for each added cation with its oxygen, so this thickness mostly repeats an input.\nGap of the whole slab: 4.93 ± 0.07 eV, against 5.13 in the blank. It is r²SCAN's mean of 3.94 eV, plus the 0.99 eV that HSE06 adds in 4 of the cells.\nIn r²SCAN the highest filled state lies 94% on O, with 31% in the two unmelted outer layers. In r²SCAN the lowest empty state lies 48% on O, 37% on Hf, 7% on Si, 6% on La, with 56% in the two unmelted outer layers. A state's shares are as our DFT code divides it among the atoms, and another division would give other shares.\nEnergy to take in a cation from BaO (space group 225, relaxed in r²SCAN in VASP) and La₂O₃ (space group 164, relaxed in r²SCAN in VASP): −1.34 ± 0.07 eV. It includes what the fast quench leaves in the glass.\nThe blank's layer has as many cations as this one. What HSE06 adds to the blank is taken from a blank with eight. No cell was tested for whether bonds still join the silica to the hafnia.\nr²SCAN's root mean square force on the melted atoms was 0.20 eV/Å before it relaxed them. The largest force left in a cell has a median of 0.11 eV/Å, and is at most 1.76.", "run_times": ["melt and quench of 2 cells with the learned potential PET-MAD, 64 runs (153 atoms): 1,863 to 4,908 s each on 4 vCPUs (AMD EPYC, Intel Xeon).", "r²SCAN relaxation in our DFT code, 128 runs (153 atoms): 119 to 816 s each on 16 vCPUs (AMD EPYC, Intel Xeon).", "HSE06 single point in our DFT code, 4 runs (153 atoms): 329 to 444 s each on 16 vCPUs (AMD EPYC)."]}